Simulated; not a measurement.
{"series": "A free film of polar orthorhombic (Pca2₁) ZrO2 with (010) faces, 2 layers of cations thick, at its crystal's own lattice, with both faces ended alike", "what_changes": "the ending", "about": "These values are gathered from the members' own records, and the series may have further members that aren't given here. A pair of members is compared in the methods that have both. The methods disagree on it if two put it in opposite orders, each by more than any stated margin, and it's otherwise too close to tell if one is within that margin. Signs are counted likewise. A percentage is null where the mean size is within the margin. Agreement between methods doesn't show that they're right.", "quantities": [{"quantity": "the film's gap, in eV", "methods_and_checks": [{"for": ["bare"], "about": "Single points, in VASP unless another code is named, on r²SCAN+rVV10 structures that the learned potential PET-MAD searched, at 0 K with static nuclei. One-shot HSE06 is HSE06's energy and levels on r²SCAN+rVV10's orbitals, without self-consistency. The crystals' ionisation energies in HSE06, one-shot or self-consistent, against 9 from photoemission on oxides and GaN: 7% off on average (our mark is 10%), and 3 are too large in size; the changes between them are 71% off (mark 50%), and 24 of 27 go the right way. This missed our marks. A search with twice the effort, from another seed, found a lower form, by over 0.02 J/m², in 0 of 40 bare films that keep their phase. The largest gain was 0.00 J/m², or 0% of their mean surface energy. The records give the forms so found, but a film with no such start may have missed as much. One-shot gaps are wider than self-consistent ones by 10% in TiO2, 32% in CeO2, and within 5% of them in our other compounds that had both."}, {"for": ["2 × (H2O taken up) on each face"], "about": "Single points, in VASP unless another code is named, on r²SCAN+rVV10 structures that the learned potential PET-MAD searched, at 0 K with static nuclei. One-shot HSE06 is HSE06's energy and levels on r²SCAN+rVV10's orbitals, without self-consistency. The crystals' ionisation energies in HSE06, one-shot or self-consistent, against 9 from photoemission on oxides and GaN: 7% off on average (our mark is 10%), and 3 are too large in size; the changes between them are 71% off (mark 50%), and 24 of 27 go the right way. This missed our marks. A search with twice the effort, from another seed, found a lower form, by over 0.02 J/m², in 3 of 34 films with an ending or moved ions that keep their phase. The largest gain was 0.09 J/m², or 8% of their mean surface energy. The records give the forms so found, but a film with no such start may have missed as much. With hydrogen on the faces, the levels depend on which of several nearly tied arrangements is lowest. In 33 of our first 94 watered films with several forms, those within 0.1 eV of each other differed by over 0.5 eV in the vacuum's step, and by up to 1.9 eV, or 30% of an ionisation energy. One-shot gaps are wider than self-consistent ones by 10% in TiO2, 32% in CeO2, and within 5% of them in our other compounds that had both."}, {"for": ["2 × (O replaced by 2 F) on each face"], "about": "Single points, in VASP unless another code is named, on r²SCAN+rVV10 structures that the learned potential PET-MAD searched, at 0 K with static nuclei. One-shot HSE06 is HSE06's energy and levels on r²SCAN+rVV10's orbitals, without self-consistency. The crystals' ionisation energies in HSE06, one-shot or self-consistent, against 9 from photoemission on oxides and GaN: 7% off on average (our mark is 10%), and 3 are too large in size; the changes between them are 71% off (mark 50%), and 24 of 27 go the right way. This missed our marks. A search with twice the effort, from another seed, found a lower form, by over 0.02 J/m², in 3 of 34 films with an ending or moved ions that keep their phase. The largest gain was 0.09 J/m², or 8% of their mean surface energy. The records give the forms so found, but a film with no such start may have missed as much. One-shot gaps are wider than self-consistent ones by 10% in TiO2, 32% in CeO2, and within 5% of them in our other compounds that had both."}], "members": [{"member": "bare", "note": "A film that we count as having left this phase is 0.40 J/m² lower in r²SCAN+rVV10. Any faces with which it leaves its phase are passed over, so its faces needn't be those that it has at other thicknesses. It's so thin that its middle lacks one of the crystal's sorts of anion, so our marks don't show whether it keeps the crystal's polarisation, and no shift is given.", "r²SCAN+rVV10": 3.85, "one-shot HSE06": 4.96, "HSE06": 4.87}, {"member": "2 × (H2O taken up) on each face", "note": "A film that we count as having left this phase is 0.11 J/m² lower in r²SCAN+rVV10. Any faces with which it leaves its phase are passed over, so its faces needn't be those that it has at other thicknesses. The bare film that its change counts from is only metastable, 0.40 J/m² over one that has left the phase, in r²SCAN+rVV10. It's so thin that its middle lacks one of the crystal's sorts of anion, so our marks don't show whether it keeps the crystal's polarisation, and no shift is given.", "r²SCAN+rVV10": 5.1, "one-shot HSE06": 6.44, "HSE06": 6.32}, {"member": "2 × (O replaced by 2 F) on each face", "note": "A film that we count as having left this phase is 0.13 J/m² lower in r²SCAN+rVV10. Any faces with which it leaves its phase are passed over, so its faces needn't be those that it has at other thicknesses. It lies on another cut of the crystal than the one that breaks the fewest bonds, on which it ended higher or left its phase. Like films may lie on either cut, and a difference between them can be mainly due to that. The bare film that its change counts from lies on another cut of the crystal, so that change includes rearranging the film from one cut to the other. The bare film that its change counts from is only metastable, 0.40 J/m² over one that has left the phase, in r²SCAN+rVV10. It's so thin that its middle lacks one of the crystal's sorts of anion, so our marks don't show whether it keeps the crystal's polarisation, and no shift is given.", "r²SCAN+rVV10": 4.72, "one-shot HSE06": 6.06, "HSE06": 5.95}], "agreement": {"margin": 0.05, "all methods": {"on_each_member's_sign": {"agree": 3, "disagree": 0}, "on_each_pair's_order": {"agree": 3, "disagree": 0}}, "one-shot HSE06 against r²SCAN+rVV10": {"on_each_member's_sign": {"agree": 3, "disagree": 0}, "on_each_pair's_order": {"agree": 3, "disagree": 0}, "mean_difference": 1.26, "mean_absolute_difference_as_percent_of_the_mean_size": 27.7, "mean_absolute_difference_in_changes_between_members_as_percent_of_their_mean_size": 18.4}, "HSE06 against r²SCAN+rVV10": {"on_each_member's_sign": {"agree": 3, "disagree": 0}, "on_each_pair's_order": {"agree": 3, "disagree": 0}, "mean_difference": 1.16, "mean_absolute_difference_as_percent_of_the_mean_size": 25.4, "mean_absolute_difference_in_changes_between_members_as_percent_of_their_mean_size": 16.8}}}, {"quantity": "the crystal's ionisation energy through the film's faces, as their mean, in eV", "methods_and_checks": [{"for": ["bare"], "about": "Single points, in VASP unless another code is named, on r²SCAN+rVV10 structures that the learned potential PET-MAD searched, at 0 K with static nuclei. One-shot HSE06 is HSE06's energy and levels on r²SCAN+rVV10's orbitals, without self-consistency. The crystals' ionisation energies in HSE06, one-shot or self-consistent, against 9 from photoemission on oxides and GaN: 7% off on average (our mark is 10%), and 3 are too large in size; the changes between them are 71% off (mark 50%), and 24 of 27 go the right way. This missed our marks. A search with twice the effort, from another seed, found a lower form, by over 0.02 J/m², in 0 of 40 bare films that keep their phase. The largest gain was 0.00 J/m², or 0% of their mean surface energy. The records give the forms so found, but a film with no such start may have missed as much. One-shot gaps are wider than self-consistent ones by 10% in TiO2, 32% in CeO2, and within 5% of them in our other compounds that had both."}, {"for": ["2 × (H2O taken up) on each face"], "about": "Single points, in VASP unless another code is named, on r²SCAN+rVV10 structures that the learned potential PET-MAD searched, at 0 K with static nuclei. One-shot HSE06 is HSE06's energy and levels on r²SCAN+rVV10's orbitals, without self-consistency. The crystals' ionisation energies in HSE06, one-shot or self-consistent, against 9 from photoemission on oxides and GaN: 7% off on average (our mark is 10%), and 3 are too large in size; the changes between them are 71% off (mark 50%), and 24 of 27 go the right way. This missed our marks. A search with twice the effort, from another seed, found a lower form, by over 0.02 J/m², in 3 of 34 films with an ending or moved ions that keep their phase. The largest gain was 0.09 J/m², or 8% of their mean surface energy. The records give the forms so found, but a film with no such start may have missed as much. With hydrogen on the faces, the levels depend on which of several nearly tied arrangements is lowest. In 33 of our first 94 watered films with several forms, those within 0.1 eV of each other differed by over 0.5 eV in the vacuum's step, and by up to 1.9 eV, or 30% of an ionisation energy. One-shot gaps are wider than self-consistent ones by 10% in TiO2, 32% in CeO2, and within 5% of them in our other compounds that had both."}, {"for": ["2 × (O replaced by 2 F) on each face"], "about": "Single points, in VASP unless another code is named, on r²SCAN+rVV10 structures that the learned potential PET-MAD searched, at 0 K with static nuclei. One-shot HSE06 is HSE06's energy and levels on r²SCAN+rVV10's orbitals, without self-consistency. The crystals' ionisation energies in HSE06, one-shot or self-consistent, against 9 from photoemission on oxides and GaN: 7% off on average (our mark is 10%), and 3 are too large in size; the changes between them are 71% off (mark 50%), and 24 of 27 go the right way. This missed our marks. A search with twice the effort, from another seed, found a lower form, by over 0.02 J/m², in 3 of 34 films with an ending or moved ions that keep their phase. The largest gain was 0.09 J/m², or 8% of their mean surface energy. The records give the forms so found, but a film with no such start may have missed as much. One-shot gaps are wider than self-consistent ones by 10% in TiO2, 32% in CeO2, and within 5% of them in our other compounds that had both."}], "members": [{"member": "bare", "note": "A film that we count as having left this phase is 0.40 J/m² lower in r²SCAN+rVV10. Any faces with which it leaves its phase are passed over, so its faces needn't be those that it has at other thicknesses. It's so thin that its middle lacks one of the crystal's sorts of anion, so our marks don't show whether it keeps the crystal's polarisation, and no shift is given.", "r²SCAN+rVV10": 7.27, "one-shot HSE06": 8.03, "HSE06": 8.05}, {"member": "2 × (H2O taken up) on each face", "note": "A film that we count as having left this phase is 0.11 J/m² lower in r²SCAN+rVV10. Any faces with which it leaves its phase are passed over, so its faces needn't be those that it has at other thicknesses. The bare film that its change counts from is only metastable, 0.40 J/m² over one that has left the phase, in r²SCAN+rVV10. It's so thin that its middle lacks one of the crystal's sorts of anion, so our marks don't show whether it keeps the crystal's polarisation, and no shift is given.", "r²SCAN+rVV10": 7.01, "one-shot HSE06": 7.76, "HSE06": 7.81}, {"member": "2 × (O replaced by 2 F) on each face", "note": "A film that we count as having left this phase is 0.13 J/m² lower in r²SCAN+rVV10. Any faces with which it leaves its phase are passed over, so its faces needn't be those that it has at other thicknesses. It lies on another cut of the crystal than the one that breaks the fewest bonds, on which it ended higher or left its phase. Like films may lie on either cut, and a difference between them can be mainly due to that. The bare film that its change counts from lies on another cut of the crystal, so that change includes rearranging the film from one cut to the other. The bare film that its change counts from is only metastable, 0.40 J/m² over one that has left the phase, in r²SCAN+rVV10. It's so thin that its middle lacks one of the crystal's sorts of anion, so our marks don't show whether it keeps the crystal's polarisation, and no shift is given.", "r²SCAN+rVV10": 8.63, "one-shot HSE06": 9.38, "HSE06": 9.44}], "agreement": {"margin": 0.05, "all methods": {"on_each_member's_sign": {"agree": 3, "disagree": 0}, "on_each_pair's_order": {"agree": 3, "disagree": 0}}, "one-shot HSE06 against r²SCAN+rVV10": {"on_each_member's_sign": {"agree": 3, "disagree": 0}, "on_each_pair's_order": {"agree": 3, "disagree": 0}, "mean_difference": 0.753, "mean_absolute_difference_as_percent_of_the_mean_size": 9.9, "mean_absolute_difference_in_changes_between_members_as_percent_of_their_mean_size": 0.6}, "HSE06 against r²SCAN+rVV10": {"on_each_member's_sign": {"agree": 3, "disagree": 0}, "on_each_pair's_order": {"agree": 3, "disagree": 0}, "mean_difference": 0.797, "mean_absolute_difference_as_percent_of_the_mean_size": 10.4, "mean_absolute_difference_in_changes_between_members_as_percent_of_their_mean_size": 1.9}}}, {"quantity": "the mean surface stress, in N/m", "methods_and_checks": [{"for": ["bare"], "about": "Single points, in VASP unless another code is named, on r²SCAN+rVV10 structures that the learned potential PET-MAD searched, at 0 K with static nuclei. One-shot HSE06 is HSE06's energy and levels on r²SCAN+rVV10's orbitals, without self-consistency. It hasn't been checked against measurements. A search with twice the effort, from another seed, found a lower form, by over 0.02 J/m², in 0 of 40 bare films that keep their phase. The largest gain was 0.00 J/m², or 0% of their mean surface energy. The records give the forms so found, but a film with no such start may have missed as much."}, {"for": ["2 × (H2O taken up) on each face", "2 × (O replaced by 2 F) on each face"], "about": "Single points, in VASP unless another code is named, on r²SCAN+rVV10 structures that the learned potential PET-MAD searched, at 0 K with static nuclei. One-shot HSE06 is HSE06's energy and levels on r²SCAN+rVV10's orbitals, without self-consistency. It hasn't been checked against measurements. A search with twice the effort, from another seed, found a lower form, by over 0.02 J/m², in 3 of 34 films with an ending or moved ions that keep their phase. The largest gain was 0.09 J/m², or 8% of their mean surface energy. The records give the forms so found, but a film with no such start may have missed as much."}], "members": [{"member": "bare", "note": "A film that we count as having left this phase is 0.40 J/m² lower in r²SCAN+rVV10. Any faces with which it leaves its phase are passed over, so its faces needn't be those that it has at other thicknesses. It's so thin that its middle lacks one of the crystal's sorts of anion, so our marks don't show whether it keeps the crystal's polarisation, and no shift is given.", "r²SCAN+rVV10": -1.72}, {"member": "2 × (H2O taken up) on each face", "note": "A film that we count as having left this phase is 0.11 J/m² lower in r²SCAN+rVV10. Any faces with which it leaves its phase are passed over, so its faces needn't be those that it has at other thicknesses. The bare film that its change counts from is only metastable, 0.40 J/m² over one that has left the phase, in r²SCAN+rVV10. It's so thin that its middle lacks one of the crystal's sorts of anion, so our marks don't show whether it keeps the crystal's polarisation, and no shift is given.", "r²SCAN+rVV10": -1.17}, {"member": "2 × (O replaced by 2 F) on each face", "note": "A film that we count as having left this phase is 0.13 J/m² lower in r²SCAN+rVV10. Any faces with which it leaves its phase are passed over, so its faces needn't be those that it has at other thicknesses. It lies on another cut of the crystal than the one that breaks the fewest bonds, on which it ended higher or left its phase. Like films may lie on either cut, and a difference between them can be mainly due to that. The bare film that its change counts from lies on another cut of the crystal, so that change includes rearranging the film from one cut to the other. The bare film that its change counts from is only metastable, 0.40 J/m² over one that has left the phase, in r²SCAN+rVV10. It's so thin that its middle lacks one of the crystal's sorts of anion, so our marks don't show whether it keeps the crystal's polarisation, and no shift is given.", "r²SCAN+rVV10": 0.87}]}]}